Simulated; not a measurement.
{"formula": "YSc3O6", "space_group": "P2_1/m", "property": "self-trapping of a carrier as a small polaron", "of": {"carrier": "electron"}, "method": {"name": "r²SCAN supercell at one k-point, searched from several distortions in PBEsol, with the carrier's self-interaction avoided by taking its energy from an orbital of the distorted, neutral cell and its forces from a run with a twentieth of it, and corrected for the cell's size", "program": "VASP 6.6.1, with our DFT code for the permittivities, and pydefect 0.10.1 for the correction", "known_error": "In 34 cases in oxides and halides, of which only three were free holes, it agreed with measurement on whether a carrier traps itself."}, "notes": ["A starting distortion around a single atom was calculated for Sc and Y, and for no other element.", "Only a few of the crystal's bonds and sites were distorted, so a trap elsewhere isn't ruled out.", "The remaining notes are on the crystal's structure and ground state.", "The gap in r²SCAN is typically 20 to 30% too narrow, by our tests."], "structure": {"cell": {"a": 8.65, "b": 3.183, "c": 8.791, "beta": 108.04}, "sites": [["Y", "2e", 0.0567, 0.25, 0.1948], ["Sc", "2e", 0.1676, 0.25, 0.5907], ["Sc", "2e", 0.4519, 0.25, 0.3308], ["Sc", "2e", 0.677, 0.25, 0.0091], ["O", "2e", 0.1179, 0.25, 0.9559], ["O", "2e", 0.3975, 0.25, 0.5584], ["O", "2e", 0.465, 0.25, 0.102], ["O", "2e", 0.7219, 0.25, 0.7703], ["O", "2e", 0.7949, 0.25, 0.2573], ["O", "2e", 0.9243, 0.25, 0.5924]], "relaxed_in": "r²SCAN", "starting_structure": "a calculated one from the Alexandria database"}, "values": {"trapping_energy_eV": 0.0}, "ground_state": {"method": "r²SCAN", "program": "our DFT code", "energy_above_hull_meV_per_atom": 42, "magnetic_order": "none"}, "notes_on_the_results": {"notes": ["The supercell has 80 atoms, and its images lie 10.2 Å apart. In that cell, at one mean-value k-point, away from Γ, VASP relaxed five starting distortions with PBEsol, in which none bound the electron, and then the likeliest of them with r²SCAN. In r²SCAN, at that k-point, the undistorted cell's lowest empty orbital is 57% on Sc, 32% on Y and 11% on O, counting only what lies within spheres about the atoms, which would miss much of it if it is s-like.", "No self-trapped electron was found. Held on and around one Sc (one with 6 O neighbours), it costs 0.15 eV more than a free electron at the conduction-band bottom, and is on the verge of spreading out. So the trapping energy is given as 0. A large polaron, wider than the cell, isn't ruled out."]}, "run_times": {"this_property": ["Our DFT code, r²SCAN single point (20 atoms, 48 k-points): 11 s on 4 vCPUs (Intel Xeon 6975P-C).", "Our DFT code, r²SCAN DFPT Γ-point phonons, permittivity and Born charges with their ground state (20 atoms, 48 k-points, further k-points of its own for the field's response): 5 s on one H100 GPU.", "pydefect, finite-size charge corrections, 2 runs: 3 to 4 s each on 4 vCPUs (AMD EPYC)."]}}